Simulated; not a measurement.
{"formula": "LiBa4Y2Cu5O14", "space_group": "Fmm2", "property": "orbital make-up of the electronic states", "method": {"name": "r²SCAN, with Löwdin's projections of the states", "program": "our DFT code", "known_error": "In our tests on 61 crystals, our DFT code and VASP agreed within 0.05 eV on a centre and 1 point on a share nine times in ten, but another choice of orbitals often changes a share by 10 to 60% of itself, and typically moves a centre by 0.1 eV, or by 0.3 for an early metal's d and 0.7 for a metal's p."}, "notes": ["Our DFT code projects the states on free atoms' orbitals, made orthogonal by Löwdin's method, and our own script averages over energy, so counts and shares are approximate.", "A shell's centre is the mean energy of the middle 80% of its filled states, over all its element's atoms, and its marks are the means around their 10% and 90% points. Its count includes its share of the bonds, so a formally empty shell has one too.", "What a shell has below the lowest energy that is counted, as in the 2s bands of N, O and F, is left out, so its count can be short.", "Energies are from the Fermi level, and states are counted down to −12 eV, or −17 for Ba 5p. A shell may have gaps between its marks, so its centre is a mean and needn't be a level. Weight in a distant band can pull a mark far out, and the centre too.", "Densities of states are of both spins, and are converged to about 5%, except beside narrow peaks and in dips. Those at the Fermi level are averaged over about 0.1 eV, so beside a steep edge they take in its tail.", "The rest of the states lies in shells that aren't named, such as most elements' outer s, or in no orbital, as between the atoms. Most metals' empty p shells aren't projected on, so their neighbours' counts and shares take in part of that weight.", "The empty d shell of Ba is projected on for the shares, and not for the counts.", "The d shells of Ba and Y are wide enough to take in part of the neighbours' states, so their weight in the filled states and at the Fermi level can be too high.", "These states are calculated without spin–orbit coupling, which would split Ba 5p.", "The remaining notes are on the crystal's structure and ground state.", "Without a U, r²SCAN can turn an insulating oxide or halide with moments into a metal.", "r²SCAN can give a metal moments that are too large, or that the real one lacks, and can choose the wrong order."], "structure": {"cell": {"a": 7.616, "b": 7.723, "c": 23.316}, "sites": [["Li", "4a", 0, 0, 0], ["Ba", "8b", 0.25, 0.25, 0.0731], ["Ba", "8b", 0.25, 0.25, 0.2568], ["Y", "8b", 0.25, 0.25, 0.4172], ["Cu", "4a", 0, 0, 0.1651], ["Cu", "4a", 0, 0, 0.3424], ["Cu", "4a", 0, 0, 0.4807], ["Cu", "4a", 0, 0, 0.6666], ["Cu", "4a", 0, 0, 0.8417], ["O", "4a", 0, 0, 0.0858], ["O", "4a", 0, 0, 0.244], ["O", "4a", 0, 0, 0.5887], ["O", "4a", 0, 0, 0.7457], ["O", "8c", 0, 0.2381, 0.476], ["O", "8c", 0, 0.2498, 0.1657], ["O", "8c", 0, 0.2496, 0.8538], ["O", "8d", 0.2413, 0, 0.4758], ["O", "8d", 0.2499, 0, 0.8536]], "relaxed_in": "r²SCAN", "starting_structure": "a calculated one from the Materials Project"}, "values": {"filled_shells": {"Ba 5p": {"electrons_per_atom": 5.9, "centre_eV": -10.75, "lower_mark_eV": -11.1, "upper_mark_eV": -9.3}, "Y 4d": {"electrons_per_atom": 1.2, "centre_eV": -3.36, "lower_mark_eV": -5.6, "upper_mark_eV": -1.4}, "Cu 3d": {"electrons_per_atom": 9.1, "centre_eV": -3.0, "lower_mark_eV": -5.0, "upper_mark_eV": -1.0}, "O 2p": {"electrons_per_atom": 5.1, "centre_eV": -2.49, "lower_mark_eV": -5.1, "upper_mark_eV": -0.6}}, "states_at_the_fermi_level_per_eV_per_atom": 0.19, "mean_states_per_eV_per_atom_in_ranges_from_the_fermi_level": {"−1.5 to 0 eV": 0.9, "−0.3 to 0 eV": 0.47, "0 to 0.3 eV": 0.12, "0 to 1.5 eV": 0.14}, "shares_at_the_fermi_level_percent": {"O 2p": 65, "Cu 3d": 26, "Ba 5d": 1, "the rest": 7}, "states_at_the_fermi_level_per_eV_per_atom_of_its_element": {"Ba 5d": 0.017, "Y 4d": 0.005, "Cu 3d": 0.27, "O 2p": 0.23}}, "ground_state": {"method": "r²SCAN", "program": "our DFT code", "energy_above_hull_meV_per_atom": 7, "magnetic_order": "ferrimagnetic"}, "notes_on_the_results": {"notes": ["Within 1.5 eV of the Fermi level the density of states, per eV and atom and averaged over about 0.1 eV, is highest (1.50) at −1.10 eV. It stays above half of that from −2.63 to −0.53 eV, which reaches beyond those 1.5 eV. Within 1.5 eV of the Fermi level it is lowest (0.075) at +0.45 eV.", "The remaining notes are on the crystal's structure and ground state.", "The crystal's relaxation began in space group Cm with 26 atoms in the primitive cell, and ended within 0.03 Å of the higher symmetry of space group Fmm2.", "Its opposed Cu moments are equal, as in an antiferromagnet, and it counts as ferrimagnetic only because no symmetry relates their sites."]}, "run_times": {"this_property": ["Our DFT code, r²SCAN single point with density of states, 2 runs (26 atoms, 147 k-points, 1,014-point k-mesh for the density of states, spin-polarised): 5.6 to 17 min each on 16 vCPUs.", "Of these, the runs added for the analysis of the shells (methods run: r²SCAN) used 4.6 vCPU-hours.", "Of these, the runs added for the analysis of the Fermi level (methods run: r²SCAN) used 89 vCPU-minutes.", "A calculation may also rest on runs that weren't added for it."]}}